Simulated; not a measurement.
{"material": "amorphous SiO₂/largely crystalline HfO₂ with an oxide layer of 75% Be and 25% Sc", "family": "dipole layers between amorphous silica and largely crystalline hafnia", "design": {"dopant": "Sc", "codopant": "Be", "share": 75}, "added_cations_1e14_per_cm2": {"Be": 5.44, "Sc": 1.81}, "method": "Learned potentials made this structure. NEP89 quenched the two films, and PET-MAD relaxed them, and then, with every mass set to 25 u, melted the middle of the stack at 5000 K, held it at 3200 K for 4.5 ps, cooled it to 1400 K in 9 ps and then to 100 K, and relaxed it. r²SCAN at 500 eV (PAW, Γ point, dipole correction) then relaxed it for up to 12 steps, towards 0.12 eV/Å. Atoms tagged 0 stayed where the potentials put them, and those tagged 2 moved as one body. The undoped stacks' and crystalline oxides' values were calculated beforehand in the DFT code, with the same PAW files. A threshold shift is the vacuum step of a blank, which is the same stack with a layer of HfO₂, less this stack's.", "check_against_measurements": "This method missed its check: for six elements, differences between mean shifts were 0.32 V off, where 0.25 was allowed and predicting no change gives 0.44. That supports a large change's direction, and not its size. The other quantities are unchecked. No measured shift was compared for Be. Measured with Sc alone, in other stacks: −0.05 V for a whole film of its oxide, with fixed charge taken out (Adachi et al., ECS Transactions 11(4), 157, 2007).", "limits": "There is no silicon channel, gate metal or fixed charge, and the layer was put at the interface by hand. The potentials have no explicit long-range electrostatics. PET-MAD's energies favour large dipoles more than r²SCAN's do, so it probably exaggerates differences between layers. The slab's free faces can set its gap. The melt's height is fixed by an assumed volume for each oxide, which the added thickness mostly repeats.", "note": "This is one small glass. Its step scatters from glass to glass by 0.6 to 1.2 V, depending on the layer, so only the mean of many is a prediction. A state's shares are as the DFT code divides it among the atoms, and another division would give other shares.", "zero_of_the_shifts": "The blank only adds HfO₂ to HfO₂, which should shift nothing, yet its vacuum step lies 0.26 ± 0.05 V from that of the stack with no layer, for an unknown cause. So the zero of these shifts is unsure by about that much, and those from the blank were mostly more negative than the measured ones.", "threshold_shift_of_all_cells_V": {"mean": 0.051, "standard_error": 0.065, "cells": 128, "mean_from_the_stack_with_no_layer": 0.316}, "r2SCAN": {"vacuum_step_hafnia_less_silica_eV": -1.508, "slab_gap_eV": 3.832, "highest_filled_state_shares": {"Si": 0.0, "O": 0.93, "Hf": 0.04, "Be": 0.02, "Sc": 0.0}, "lowest_empty_state_shares": {"Si": 0.0, "O": 0.47, "Hf": 0.52, "Be": 0.0, "Sc": 0.0}, "threshold_shift_V": -0.032, "largest_force_left_eV_per_angstrom": 0.117, "dopants": {"Be": {"effective_coordination_number": 3.28, "oxygen_bond_angstrom": 1.602, "share_of_its_oxygens_on_Si": 0.5, "share_of_its_oxygens_on_Hf": 0.56}, "Sc": {"effective_coordination_number": 3.94, "oxygen_bond_angstrom": 2.022, "share_of_its_oxygens_on_Si": 0.56, "share_of_its_oxygens_on_Hf": 0.44}}, "Si_O_Si_bridges": 40, "oxygens_on_one_Si": 16, "O_O_bonds": 0}, "structure_from_the_learned_potentials": {"cell_angstrom": [10.5, 10.5, 28.0], "elements": "Si O Si O O O O Si Si Si O Si Si O O O O O Si O O O Si Si O O Si O O Si Si O Si O O O O O Si O O Si O O O O O Si Si O O O O Si Si O O O O O O Si Si O O O O Si O Si O O O Hf Hf O Hf Hf O Hf Hf O O O O O O O O O Hf Hf Hf O O O O O O O Hf Hf Hf Hf O O O O Hf O O O Hf O O Hf O O O O O Hf O O O O O Hf O O O O Hf O Hf Hf Hf Hf O O O O O Hf O Be Sc O Sc Be O Be O O O Be O Be Be O O", "tags": "11111001000011011001110101010110000100111000010100101100000111001011101122211121121121111122211112121112121211111212221211212212111211111211122111111111111111111", "positions_angstrom": [[6.082, 5.964, 9.411], [0.719, 1.264, 12.732], [0.468, 5.368, 12.481], [3.143, 2.088, 12.001], [7.429, 0.458, 10.03], [4.228, 0.771, 5.962], [3.615, 0.023, 8.316], [0.564, 7.049, 9.9], [8.544, 1.323, 6.077], [1.654, 8.799, 6.582], [7.317, 7.693, 6.059], [6.32, 3.353, 6.114], [6.266, 5.628, 12.367], [6.984, 2.927, 10.188], [10.498, 6.438, 8.503], [6.767, 6.018, 10.876], [7.139, 4.434, 12.976], [3.289, 8.769, 6.412], [4.272, 9.977, 6.931], [3.613, 7.959, 12.677], [0.556, 3.74, 12.208], [6.396, 6.813, 13.503], [1.027, 1.058, 5.793], [5.746, 2.964, 9.149], [3.034, 5.487, 7.978], [4.328, 10.317, 11.449], [7.544, 6.204, 6.701], [10.422, 8.166, 10.804], [8.376, 9.32, 7.942], [5.141, 9.455, 15.656], [7.553, 1.71, 11.104], [3.107, 3.1, 7.088], [0.102, 6.146, 6.923], [7.594, 2.522, 5.529], [7.888, 10.376, 5.662], [9.147, 2.05, 11.347], [9.104, 5.886, 6.394], [1.35, 9.315, 8.123], [3.621, 1.138, 10.76], [9.921, 0.089, 9.662], [2.164, 7.312, 9.72], [2.081, 4.222, 7.623], [1.308, 1.248, 7.398], [0.946, 4.78, 6.616], [2.177, 1.953, 5.015], [5.378, 4.533, 9.139], [8.712, 1.345, 7.722], [3.96, 9.53, 12.854], [7.343, 9.203, 6.662], [6.665, 4.953, 6.121], [6.828, 1.623, 12.543], [1.139, 9.95, 5.535], [3.69, 6.649, 14.698], [3.282, 6.192, 9.4], [8.544, 0.18, 8.846], [5.803, 9.532, 7.053], [6.145, 2.661, 7.592], [0.892, 7.412, 6.273], [7.179, 6.339, 8.28], [4.648, 5.497, 12.494], [1.349, 3.733, 8.973], [2.299, 1.477, 13.267], [2.012, 0.276, 8.51], [4.918, 3.121, 5.277], [1.993, 5.779, 12.899], [10.025, 1.533, 5.433], [2.138, 0.72, 10.083], [10.102, 2.47, 12.571], [4.572, 2.026, 9.789], [3.613, 2.255, 5.788], [4.741, 6.9, 9.457], [5.131, 9.427, 14.015], [2.045, 9.703, 21.136], [9.051, 8.031, 22.267], [0.312, 5.595, 20.658], [1.22, 7.924, 14.196], [9.145, 2.424, 19.637], [6.937, 2.81, 14.208], [9.061, 4.605, 21.164], [0.139, 8.042, 15.725], [5.387, 8.241, 18.674], [7.302, 6.786, 22.395], [8.863, 3.739, 17.956], [10.164, 8.717, 17.908], [5.549, 1.639, 21.841], [2.412, 2.44, 14.517], [5.02, 8.048, 16.586], [10.123, 10.072, 15.815], [0.419, 5.644, 10.826], [3.851, 3.742, 19.638], [3.792, 0.304, 21.674], [7.293, 0.303, 21.685], [5.549, 8.04, 22.26], [3.963, 6.471, 18.677], [2.829, 2.223, 17.628], [1.898, 7.517, 16.863], [3.965, 10.458, 16.098], [3.804, 9.226, 22.977], [9.219, 2.69, 13.877], [9.052, 1.635, 21.857], [0.187, 4.528, 17.269], [8.442, 10.043, 14.715], [3.392, 0.319, 17.974], [3.812, 5.598, 20.657], [9.77, 5.812, 13.402], [2.051, 1.639, 21.839], [6.672, 9.984, 15.922], [2.04, 7.132, 20.46], [3.611, 6.262, 16.653], [3.748, 1.231, 19.863], [6.103, 2.343, 17.854], [5.42, 10.258, 18.311], [2.101, 2.73, 20.083], [5.562, 4.612, 21.154], [7.175, 6.027, 18.546], [0.291, 0.301, 21.684], [5.542, 7.132, 20.454], [3.801, 6.784, 22.397], [7.224, 3.699, 19.69], [0.297, 9.221, 22.985], [5.187, 2.641, 14.978], [7.188, 0.565, 17.719], [7.291, 9.224, 22.985], [3.475, 8.964, 18.944], [2.061, 4.609, 21.155], [0.302, 6.78, 22.404], [7.298, 1.155, 19.815], [7.317, 5.596, 20.656], [0.531, 3.802, 19.243], [7.432, 8.752, 18.372], [7.504, 4.431, 15.596], [5.55, 9.704, 21.125], [3.514, 3.156, 16.038], [9.598, 6.247, 16.529], [6.89, 4.194, 17.492], [8.836, 7.305, 18.372], [5.546, 2.708, 20.104], [2.048, 8.035, 22.265], [9.181, 0.864, 18.125], [8.656, 8.053, 14.992], [0.417, 1.41, 19.958], [9.054, 7.128, 20.459], [9.045, 9.699, 21.139], [1.62, 8.206, 18.677], [2.936, 5.032, 10.558], [3.225, 5.333, 12.033], [10.314, 10.012, 11.448], [0.275, 6.35, 18.782], [8.173, 6.087, 14.534], [4.682, 6.899, 13.522], [2.731, 10.42, 13.453], [2.47, 7.171, 13.713], [8.952, 10.073, 12.871], [2.215, 4.762, 16.548], [0.05, 3.042, 16.095], [10.362, 10.359, 17.544], [4.893, 4.67, 16.753], [9.418, 2.383, 15.41], [1.449, 4.421, 10.266], [8.054, 1.538, 15.646], [1.458, 10.212, 18.008]]}, "structure_after_r2SCAN": {"cell_angstrom": [10.5, 10.5, 28.0], "elements": "Si O Si O O O O Si Si Si O Si Si O O O O O Si O O O Si Si O O Si O O Si Si O Si O O O O O Si O O Si O O O O O Si Si O O O O Si Si O O O O O O Si Si O O O O Si O Si O O O Hf Hf O Hf Hf O Hf Hf O O O O O O O O O Hf Hf Hf O O O O O O O Hf Hf Hf Hf O O O O Hf O O O Hf O O Hf O O O O O Hf O O O O O Hf O O O O Hf O Hf Hf Hf Hf O O O O O Hf O Be Sc O Sc Be O Be O O O Be O Be Be O O", "tags": "11111001000011011001110101010110000100111000010100101100000111001011101122211121121121111122211112121112121211111212221211212212111211111211122111111111111111111", "positions_angstrom": [[6.092, 5.995, 9.405], [0.831, 1.322, 12.653], [0.604, 5.408, 12.438], [3.254, 2.125, 11.944], [7.472, 0.471, 10.05], [4.228, 0.771, 5.962], [3.615, 0.023, 8.316], [0.597, 7.076, 9.868], [8.544, 1.323, 6.077], [1.654, 8.799, 6.582], [7.317, 7.693, 6.059], [6.32, 3.353, 6.114], [6.376, 5.692, 12.311], [6.997, 2.932, 10.197], [10.498, 6.438, 8.503], [6.844, 6.107, 10.826], [7.291, 4.518, 12.88], [3.289, 8.769, 6.412], [4.272, 9.977, 6.931], [3.72, 8.001, 12.508], [0.716, 3.78, 12.091], [6.493, 6.896, 13.425], [1.027, 1.058, 5.793], [5.776, 2.99, 9.142], [3.034, 5.487, 7.978], [4.418, 10.355, 11.324], [7.544, 6.204, 6.701], [10.471, 8.206, 10.762], [8.376, 9.32, 7.942], [5.275, 9.599, 15.492], [7.654, 1.742, 11.085], [3.107, 3.1, 7.088], [0.102, 6.146, 6.923], [7.594, 2.522, 5.529], [7.888, 10.376, 5.662], [9.24, 2.167, 11.251], [9.104, 5.886, 6.394], [1.35, 9.315, 8.123], [3.666, 1.168, 10.688], [9.96, 0.122, 9.608], [2.195, 7.329, 9.682], [2.081, 4.222, 7.623], [1.308, 1.248, 7.398], [0.946, 4.78, 6.616], [2.177, 1.953, 5.015], [5.404, 4.554, 9.161], [8.712, 1.345, 7.722], [4.055, 9.568, 12.718], [7.343, 9.203, 6.662], [6.665, 4.953, 6.121], [6.992, 1.643, 12.558], [1.139, 9.95, 5.535], [3.816, 6.801, 14.573], [3.303, 6.198, 9.387], [8.544, 0.18, 8.846], [5.803, 9.532, 7.053], [6.145, 2.661, 7.592], [0.892, 7.412, 6.273], [7.179, 6.339, 8.28], [4.765, 5.524, 12.442], [1.371, 3.726, 8.983], [2.403, 1.51, 13.197], [2.012, 0.276, 8.51], [4.918, 3.121, 5.277], [2.126, 5.8, 12.873], [10.025, 1.533, 5.433], [2.15, 0.725, 10.085], [10.226, 2.529, 12.464], [4.575, 2.057, 9.705], [3.613, 2.255, 5.788], [4.753, 6.922, 9.441], [5.232, 9.476, 13.862], [2.189, 9.915, 20.958], [9.195, 8.244, 22.088], [0.456, 5.807, 20.48], [1.338, 8.025, 14.01], [9.291, 2.618, 19.453], [7.08, 2.939, 14.137], [9.204, 4.817, 20.985], [0.284, 8.239, 15.544], [5.525, 8.45, 18.508], [7.446, 6.998, 22.216], [9.011, 3.936, 17.809], [10.292, 8.924, 17.722], [5.693, 1.851, 21.662], [2.53, 2.472, 14.446], [5.172, 8.212, 16.439], [10.274, 10.266, 15.613], [0.485, 5.695, 10.81], [3.996, 3.951, 19.47], [3.936, 0.516, 21.495], [7.437, 0.515, 21.507], [5.692, 8.252, 22.082], [4.101, 6.666, 18.525], [2.991, 2.422, 17.485], [2.034, 7.714, 16.698], [4.095, 10.602, 15.922], [3.948, 9.438, 22.798], [9.374, 2.77, 13.785], [9.196, 1.847, 21.678], [0.312, 4.724, 17.105], [8.575, 10.218, 14.534], [3.537, 0.508, 17.791], [3.956, 5.81, 20.478], [9.923, 5.834, 13.382], [2.194, 1.851, 21.66], [6.798, 10.16, 15.724], [2.184, 7.345, 20.281], [3.745, 6.439, 16.516], [3.901, 1.429, 19.684], [6.24, 2.54, 17.708], [5.558, 10.457, 18.117], [2.251, 2.941, 19.906], [5.706, 4.824, 20.975], [7.315, 6.245, 18.37], [0.435, 0.513, 21.505], [5.686, 7.344, 20.276], [3.945, 6.996, 22.219], [7.358, 3.916, 19.517], [0.441, 9.433, 22.807], [5.308, 2.826, 14.848], [7.334, 0.76, 17.539], [7.435, 9.436, 22.807], [3.611, 9.164, 18.772], [2.205, 4.821, 20.977], [0.446, 6.993, 22.225], [7.446, 1.36, 19.636], [7.46, 5.808, 20.478], [0.696, 4.021, 19.057], [7.572, 8.971, 18.21], [7.676, 4.577, 15.478], [5.694, 9.916, 20.946], [3.629, 3.344, 15.888], [9.721, 6.449, 16.358], [7.007, 4.397, 17.352], [8.973, 7.516, 18.195], [5.685, 2.909, 19.932], [2.192, 8.247, 22.087], [9.337, 1.043, 17.957], [8.798, 8.238, 14.815], [0.561, 1.628, 19.787], [9.198, 7.34, 20.28], [9.189, 9.911, 20.961], [1.75, 8.419, 18.5], [2.987, 5.035, 10.543], [3.339, 5.323, 11.999], [10.506, 10.064, 11.345], [0.408, 6.561, 18.603], [8.324, 6.242, 14.443], [4.804, 7.002, 13.403], [2.822, 10.444, 13.333], [2.594, 7.252, 13.576], [9.107, 10.207, 12.71], [2.349, 4.946, 16.388], [0.21, 3.206, 15.976], [10.507, 10.557, 17.357], [5.04, 4.864, 16.602], [9.567, 2.53, 15.325], [1.48, 4.399, 10.291], [8.183, 1.706, 15.58], [1.595, 10.419, 17.828]]}, "run_times": ["melt and quench of 2 cells with the learned potential PET-MAD, 64 runs (161 atoms): 1,920 to 4,810 s each on 4 vCPUs (AMD EPYC, Intel Xeon).", "r²SCAN relaxation, 128 runs (161 atoms): 111 to 1,269 s each on 16 vCPUs (AMD EPYC, Intel Xeon).", "HSE06 single point, 4 runs (161 atoms): 605 to 812 s each on 16 vCPUs (AMD EPYC, Intel Xeon)."]}